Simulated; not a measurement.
{"formula": "YTaIr2Sb2", "space_group": "Pmn2_1", "property": "electric field gradients and quadrupole couplings", "method": {"name": "r²SCAN", "program": "dft", "known_error": "These runs use's own PAW data, which differ from the ground state's."}, "notes": ["The gradients are for atoms at rest. Vzz is the tensor's principal value of largest size. A coupling is the size of eQVzz/h, for the isotope's tabulated quadrupole moment Q (Stone, IAEA, INDC(NDS)-0833, 2021). A site's number counts its element's sites in the structure's order.", "Spin–orbit coupling is left out, which can move the gradients at and beside Ta, Ir and Sb. In our tests it moved some heavy elements' by next to nothing, and Bi's in Bi₂Se₃ by over half.", "The remaining notes are on the crystal's structure and ground state.", "With spin–orbit coupling a gap in r²SCAN is usually too narrow, so it needn't be nearer the real one than the gap without."], "caution": "Some of these results are doubtful; see the notes after them.", "values": {"sites": {"Y": {"Vzz_1e21_V_per_m2": -2.28, "asymmetry": 0.43}, "Ta": {"Vzz_1e21_V_per_m2": 2.76, "asymmetry": 0.53, "isotope": "181Ta", "quadrupole_coupling_size_MHz": 212, "highest_NQR_line_MHz": 44.0}, "Ir1": {"Vzz_1e21_V_per_m2": -4.73, "asymmetry": 0.88, "Vzz_axis": "at 17° to its shortest bond (to Sb)", "isotope": "191Ir", "quadrupole_coupling_size_MHz": 93.3, "highest_NQR_line_MHz": 52.3}, "Ir2": {"Vzz_1e21_V_per_m2": 23.1, "asymmetry": 0.42, "Vzz_axis": "towards a neighbouring Ta", "isotope": "191Ir", "quadrupole_coupling_size_MHz": 456, "highest_NQR_line_MHz": 235}, "Sb1": {"Vzz_1e21_V_per_m2": -6.96, "asymmetry": 0.94, "isotope": "121Sb", "quadrupole_coupling_size_MHz": 91.4, "highest_NQR_line_MHz": 24.4}, "Sb2": {"Vzz_1e21_V_per_m2": -4.62, "asymmetry": 0.98, "isotope": "121Sb", "quadrupole_coupling_size_MHz": 60.7, "highest_NQR_line_MHz": 16.1}}}, "structure": {"cell": {"a": 4.49, "b": 9.041, "c": 6.354}, "sites": [["Y", "2a", 0, 0.1239, 0], ["Ta", "2a", 0, 0.6187, 0.0126], ["Ir", "2a", 0, 0.3914, 0.2748], ["Ir", "2a", 0, 0.8486, 0.2312], ["Sb", "2a", 0, 0.1287, 0.4956], ["Sb", "2a", 0, 0.627, 0.5206]], "relaxed_in": "r²SCAN", "starting_structure": "a calculated one from the Open Quantum Materials Database"}, "ground_state": {"method": "r²SCAN", "program": "dft", "energy_above_hull_meV_per_atom": 16, "magnetic_order": "none"}, "notes_on_the_results": {"notes": ["By Löwdin's projections in the DFT code, Ir1's d orbitals hold 8.11 electrons, and dxy + dx²−y² − (dxz + dyz)/2 − dz² is −0.11, with z along the axis of Vzz; Ir2's d orbitals hold 8.17 electrons, and dxy + dx²−y² − (dxz + dyz)/2 − dz² is +0.19, with z along the axis of Vzz. These counts move charge from anions to cations, so they compare only between sites with like neighbours, and to about 0.03 electron. A positive imbalance makes Vzz more positive, but uneven p orbitals, which aren't counted, often outweigh it.", "The gradient at Ir1 and Ir2 is less sure than the known error says.", "Where the asymmetry is near 1, Vzz's sign and axis say little.", "The remaining notes are on the crystal's structure and ground state.", "Without spin–orbit coupling, a narrow gap in r²SCAN of a compound of Sb, Te, Hg or Tl can be too wide as well as too narrow."]}, "run_times": {"this_property": ["r²SCAN single point with electric field gradients (12 atoms, 140 k-points): 31 s on 4 vCPUs (Intel Xeon).", "r²SCAN single point (12 atoms, 140 k-points): 35 s on 4 vCPUs (AMD EPYC).", "Together these used 4.4 vCPU-minutes."]}}